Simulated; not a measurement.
{"material": "amorphous SiO₂/largely crystalline HfO₂ with an oxide layer of V", "family": "dipole layers between amorphous silica and largely crystalline hafnia", "design": {"dopant": "V", "codopant": null, "share": 50}, "added_cations_1e14_per_cm2": {"V": 7.26}, "method": "Learned potentials made this structure. NEP89 quenched the two films, and PET-MAD relaxed them, and then, with every mass set to 25 u, melted the middle of the stack at 5000 K, held it at 3200 K for 4.5 ps, cooled it to 1400 K in 9 ps and then to 100 K, and relaxed it. r²SCAN at 500 eV (PAW, Γ point, dipole correction) then relaxed it for up to 12 steps, towards 0.12 eV/Å. Atoms tagged 0 stayed where the potentials put them, and those tagged 2 moved as one body. The undoped stacks' and crystalline oxides' values were calculated beforehand in the DFT code, with the same PAW files. A threshold shift is the vacuum step of a blank, which is the same stack with a layer of HfO₂, less this stack's.", "check_against_measurements": "This method missed its check: for six elements, differences between mean shifts were 0.32 V off, where 0.25 was allowed and predicting no change gives 0.44. That supports a large change's direction, and not its size. The other quantities are unchecked. No measured shift was compared for V.", "limits": "There is no silicon channel, gate metal or fixed charge, and the layer was put at the interface by hand. The potentials have no explicit long-range electrostatics. PET-MAD's energies favour large dipoles more than r²SCAN's do, so it probably exaggerates differences between layers. The slab's free faces can set its gap. The melt's height is fixed by an assumed volume for each oxide, which the added thickness mostly repeats.", "note": "This is one small glass. Its step scatters from glass to glass by 0.6 to 1.2 V, depending on the layer, so only the mean of many is a prediction. A state's shares are as the DFT code divides it among the atoms, and another division would give other shares.", "zero_of_the_shifts": "The blank only adds HfO₂ to HfO₂, which should shift nothing, yet its vacuum step lies 0.26 ± 0.05 V from that of the stack with no layer, for an unknown cause. So the zero of these shifts is unsure by about that much, and those from the blank were mostly more negative than the measured ones.", "threshold_shift_of_all_cells_V": {"mean": -0.254, "standard_error": 0.067, "cells": 125, "mean_from_the_stack_with_no_layer": 0.003}, "r2SCAN": {"vacuum_step_hafnia_less_silica_eV": -1.356, "slab_gap_eV": 1.908, "highest_filled_state_shares": {"O": 0.95, "Si": 0.0, "Hf": 0.05, "V": 0.0}, "lowest_empty_state_shares": {"O": 0.23, "Si": 0.0, "Hf": 0.01, "V": 0.76}, "threshold_shift_V": 0.33, "largest_force_left_eV_per_angstrom": 0.227, "dopants": {"V": {"effective_coordination_number": 3.49, "oxygen_bond_angstrom": 1.7, "share_of_its_oxygens_on_Si": 0.08, "share_of_its_oxygens_on_Hf": 0.38}}, "Si_O_Si_bridges": 47, "oxygens_on_one_Si": 2, "O_O_bonds": 0}, "structure_from_the_learned_potentials": {"cell_angstrom": [10.5, 10.5, 30.0], "elements": "O Si O Si O O O O O O Si O Si O O O O Si O Si O O O Si O O Si O O O O Si Si Si O O Si O Si O O O O O O O Si Si Si O Si O Si Si O Si O O O O Si O Si Si O O O O O O Si O O Hf O O O O O O O Hf O O Hf O O Hf Hf Hf Hf O O O O O Hf O O O O O Hf O Hf Hf Hf O Hf O Hf Hf O O O Hf O Hf Hf O O O O Hf O O O O O O Hf O O Hf O O Hf O O Hf Hf O O O O O V V O O O O V O O O O O V O O O V O V O O O V O V O", "tags": "1000110001011011010110111001100111110001110011100010011110000100000001001121121222111222111222112121122121211221121121122122122221122211211222111111111111111111111111111111", "positions_angstrom": [[1.199, 2.949, 10.464], [8.499, 0.38, 6.426], [6.005, 5.307, 8.018], [9.253, 5.872, 6.961], [7.157, 2.208, 12.001], [7.014, 3.826, 9.884], [2.183, 1.842, 8.207], [8.112, 10.235, 7.869], [0.698, 2.908, 6.286], [6.18, 9.037, 9.342], [9.8, 2.844, 7.133], [10.448, 6.907, 10.427], [0.992, 1.799, 9.328], [5.594, 0.103, 7.4], [2.881, 4.302, 11.969], [9.133, 0.69, 11.276], [1.512, 9.627, 7.875], [6.468, 8.586, 10.874], [10.091, 1.973, 8.47], [9.117, 7.557, 9.714], [4.395, 3.795, 9.784], [7.318, 10.379, 5.414], [6.856, 1.007, 9.731], [4.232, 4.632, 11.164], [6.96, 9.883, 11.757], [7.854, 5.862, 6.129], [1.434, 7.113, 6.112], [0.215, 9.055, 11.952], [2.927, 8.423, 9.801], [1.994, 0.681, 5.846], [9.397, 4.352, 7.5], [0.622, 7.478, 11.817], [10.203, 10.075, 10.782], [1.591, 3.314, 11.993], [10.346, 6.516, 12.87], [5.0, 8.222, 11.523], [5.011, 2.874, 6.211], [5.503, 6.865, 5.911], [4.252, 7.87, 5.919], [7.716, 7.494, 10.636], [2.252, 7.396, 11.996], [0.935, 0.414, 10.164], [9.069, 6.907, 8.224], [4.816, 9.271, 5.203], [9.493, 9.135, 9.668], [4.069, 6.124, 10.592], [7.059, 3.77, 11.51], [2.5, 8.381, 8.267], [2.096, 2.129, 6.602], [8.59, 2.023, 6.404], [3.571, 7.581, 11.029], [5.71, 4.23, 5.63], [5.738, 3.947, 8.894], [9.618, 5.052, 12.928], [8.393, 4.601, 11.947], [7.516, 0.83, 11.217], [0.314, 3.973, 12.766], [1.685, 7.072, 7.731], [0.053, 6.23, 5.993], [9.991, 10.393, 6.12], [1.025, 9.971, 6.345], [5.614, 4.378, 12.015], [6.66, 10.376, 8.581], [6.28, 5.552, 6.417], [3.852, 8.416, 7.385], [5.303, 1.534, 5.329], [3.381, 3.003, 6.177], [5.571, 2.79, 7.756], [1.128, 8.597, 5.517], [2.109, 2.065, 12.888], [5.718, 0.02, 5.776], [2.946, 6.941, 5.426], [2.909, 0.143, 19.214], [7.987, 9.37, 19.457], [6.34, 9.221, 22.977], [4.574, 5.344, 21.088], [0.794, 10.034, 17.465], [6.338, 3.974, 22.979], [9.839, 3.198, 19.359], [8.091, 3.648, 24.79], [8.09, 8.9, 24.79], [4.588, 5.089, 23.272], [9.778, 6.605, 16.55], [0.963, 0.095, 20.986], [9.802, 1.568, 20.688], [9.839, 9.222, 22.974], [1.097, 1.206, 24.737], [8.089, 10.337, 23.264], [1.19, 4.053, 19.556], [2.877, 1.483, 20.66], [8.004, 4.081, 19.59], [9.842, 1.248, 22.783], [4.591, 1.206, 24.736], [2.836, 3.976, 22.979], [6.62, 6.192, 16.081], [9.868, 8.465, 19.3], [4.59, 10.336, 23.265], [6.318, 0.147, 19.202], [1.087, 3.646, 24.797], [8.124, 0.099, 21.132], [4.545, 9.522, 17.224], [6.339, 6.499, 22.788], [2.839, 7.752, 24.369], [8.121, 5.39, 21.116], [2.839, 2.499, 24.364], [4.605, 4.079, 19.477], [9.84, 2.502, 24.365], [8.145, 9.393, 17.288], [1.276, 9.326, 19.368], [1.085, 8.899, 24.791], [1.089, 5.087, 23.272], [9.862, 6.967, 20.732], [2.86, 8.127, 19.055], [2.842, 1.252, 22.777], [8.037, 2.62, 21.008], [2.876, 6.759, 20.608], [4.585, 3.646, 24.793], [6.325, 6.79, 20.633], [4.615, 9.358, 19.352], [9.842, 3.971, 22.978], [8.082, 1.209, 24.734], [1.176, 7.879, 20.934], [1.095, 6.459, 24.741], [1.088, 10.338, 23.264], [9.834, 5.711, 19.075], [2.844, 6.502, 22.785], [2.838, 9.227, 22.982], [9.839, 6.498, 22.787], [8.091, 6.458, 24.743], [1.092, 5.361, 21.088], [6.313, 1.479, 20.668], [6.338, 1.249, 22.778], [4.59, 8.896, 24.79], [6.34, 7.75, 24.369], [1.131, 2.588, 20.967], [9.319, 0.566, 18.922], [9.84, 7.754, 24.366], [4.584, 7.878, 20.864], [8.054, 7.903, 20.95], [6.337, 2.501, 24.362], [8.091, 5.088, 23.27], [4.59, 6.456, 24.747], [4.604, 0.088, 21.124], [4.596, 2.619, 20.918], [2.838, 5.974, 15.961], [9.188, 0.311, 15.454], [4.883, 0.307, 16.2], [2.451, 1.834, 14.621], [8.241, 8.194, 14.746], [3.731, 0.67, 14.852], [8.867, 5.216, 14.389], [8.219, 4.412, 17.409], [6.385, 4.626, 16.804], [10.437, 2.066, 17.11], [6.732, 6.551, 13.4], [2.848, 2.934, 19.124], [6.344, 5.408, 19.13], [4.622, 4.455, 17.334], [9.979, 0.559, 17.197], [6.464, 10.44, 15.343], [1.171, 1.114, 15.157], [6.361, 2.951, 19.128], [9.835, 5.268, 17.378], [2.859, 5.391, 19.045], [7.67, 6.529, 14.654], [0.992, 4.532, 17.37], [6.435, 3.644, 15.587], [2.733, 3.366, 15.578], [7.965, 9.68, 15.667], [6.352, 8.154, 19.105], [2.822, 4.653, 16.782], [4.966, 1.621, 17.081]]}, "structure_after_r2SCAN": {"cell_angstrom": [10.5, 10.5, 30.0], "elements": "O Si O Si O O O O O O Si O Si O O O O Si O Si O O O Si O O Si O O O O Si Si Si O O Si O Si O O O O O O O Si Si Si O Si O Si Si O Si O O O O Si O Si Si O O O O O O Si O O Hf O O O O O O O Hf O O Hf O O Hf Hf Hf Hf O O O O O Hf O O O O O Hf O Hf Hf Hf O Hf O Hf Hf O O O Hf O Hf Hf O O O O Hf O O O O O O Hf O O Hf O O Hf O O Hf Hf O O O O O V V O O O O V O O O O O V O O O V O V O O O V O V O", "tags": "1000110001011011010110111001100111110001110011100010011110000100000001001121121222111222111222112121122121211221121121122122122221122211211222111111111111111111111111111111", "positions_angstrom": [[1.204, 2.852, 10.526], [8.499, 0.38, 6.426], [6.005, 5.307, 8.018], [9.253, 5.872, 6.961], [7.157, 2.179, 12.004], [7.016, 3.808, 9.879], [2.183, 1.842, 8.207], [8.112, 10.235, 7.869], [0.698, 2.908, 6.286], [6.177, 9.031, 9.331], [9.8, 2.844, 7.133], [10.415, 6.88, 10.454], [0.989, 1.764, 9.332], [5.594, 0.103, 7.4], [2.924, 4.099, 12.043], [9.122, 0.657, 11.29], [1.512, 9.627, 7.875], [6.444, 8.561, 10.858], [10.091, 1.973, 8.47], [9.096, 7.53, 9.724], [4.399, 3.782, 9.785], [7.318, 10.379, 5.414], [6.854, 0.996, 9.736], [4.217, 4.548, 11.201], [6.93, 9.857, 11.746], [7.854, 5.862, 6.129], [1.434, 7.113, 6.112], [0.178, 9.026, 11.966], [2.91, 8.364, 9.807], [1.994, 0.681, 5.846], [9.397, 4.352, 7.5], [0.578, 7.445, 11.852], [10.184, 10.042, 10.785], [1.58, 3.186, 12.071], [10.303, 6.474, 12.9], [4.98, 8.168, 11.498], [5.011, 2.874, 6.211], [5.503, 6.865, 5.911], [4.252, 7.87, 5.919], [7.688, 7.464, 10.632], [2.209, 7.385, 12.027], [0.914, 0.36, 10.139], [9.069, 6.907, 8.224], [4.816, 9.271, 5.203], [9.462, 9.108, 9.679], [3.969, 6.046, 10.684], [7.065, 3.736, 11.504], [2.5, 8.381, 8.267], [2.096, 2.129, 6.602], [8.59, 2.023, 6.404], [3.53, 7.534, 11.054], [5.71, 4.23, 5.63], [5.738, 3.947, 8.894], [9.609, 4.991, 12.948], [8.395, 4.57, 11.942], [7.506, 0.801, 11.22], [0.321, 3.933, 12.786], [1.685, 7.072, 7.731], [0.053, 6.23, 5.993], [9.991, 10.393, 6.12], [1.025, 9.971, 6.345], [5.622, 4.329, 12.014], [6.66, 10.376, 8.581], [6.28, 5.552, 6.417], [3.852, 8.416, 7.385], [5.303, 1.534, 5.329], [3.381, 3.003, 6.177], [5.571, 2.79, 7.756], [1.128, 8.597, 5.517], [1.985, 1.923, 13.015], [5.718, 0.02, 5.776], [2.946, 6.941, 5.426], [2.554, -0.614, 19.338], [7.647, 8.614, 19.548], [6.009, 8.447, 23.07], [4.228, 4.568, 21.133], [0.493, 9.138, 17.539], [6.006, 3.2, 23.072], [9.48, 2.476, 19.45], [7.759, 2.874, 24.882], [7.759, 8.125, 24.883], [4.257, 4.314, 23.365], [9.338, 6.105, 16.754], [0.627, -0.672, 21.118], [9.483, 0.836, 20.802], [9.507, 8.448, 23.067], [0.765, 0.432, 24.83], [7.757, 9.563, 23.357], [0.865, 3.234, 19.557], [2.568, 0.741, 20.767], [7.686, 3.36, 19.691], [9.511, 0.473, 22.876], [4.259, 0.432, 24.829], [2.505, 3.201, 23.072], [6.467, 5.746, 16.164], [9.53, 7.729, 19.428], [4.259, 9.562, 23.358], [5.997, -0.59, 19.307], [0.756, 2.872, 24.89], [7.823, -0.641, 21.202], [4.167, 8.94, 17.33], [6.008, 5.724, 22.88], [2.507, 6.978, 24.462], [7.768, 4.645, 21.234], [2.507, 1.725, 24.457], [4.332, 3.292, 19.535], [9.508, 1.727, 24.458], [7.592, 8.606, 17.406], [0.95, 8.554, 19.512], [0.753, 8.125, 24.884], [0.758, 4.312, 23.365], [9.508, 6.232, 20.852], [2.534, 7.356, 19.159], [2.51, 0.478, 22.87], [7.727, 1.89, 21.123], [2.538, 5.98, 20.69], [4.254, 2.872, 24.886], [5.98, 6.039, 20.735], [4.279, 8.617, 19.462], [9.511, 3.197, 23.071], [7.751, 0.435, 24.827], [0.853, 7.106, 21.046], [0.764, 5.684, 24.834], [0.756, 9.564, 23.357], [9.364, 5.022, 19.2], [2.512, 5.728, 22.878], [2.506, 8.452, 23.075], [9.507, 5.724, 22.88], [7.76, 5.684, 24.836], [0.79, 4.567, 21.103], [6.01, 0.736, 20.776], [6.006, 0.474, 22.871], [4.259, 8.121, 24.883], [6.009, 6.976, 24.462], [0.807, 1.826, 21.019], [9.11, -0.166, 18.99], [9.508, 6.98, 24.459], [4.233, 7.113, 20.982], [7.699, 7.163, 21.054], [6.006, 1.726, 24.455], [7.76, 4.314, 23.362], [4.258, 5.681, 24.84], [4.279, -0.673, 21.217], [4.299, 1.864, 21.023], [2.528, 5.609, 16.243], [8.839, 0.03, 16.068], [4.462, -0.207, 16.378], [2.079, 1.539, 14.762], [8.073, 7.962, 14.878], [3.217, 0.254, 15.131], [8.847, 5.067, 14.409], [7.894, 3.775, 17.451], [6.113, 4.185, 16.851], [10.982, 1.293, 17.796], [6.637, 6.29, 13.549], [2.592, 2.208, 19.255], [6.056, 4.69, 19.187], [4.357, 3.953, 17.401], [10.046, 0.021, 17.465], [6.097, 9.997, 15.57], [0.648, 1.012, 15.159], [6.066, 2.206, 19.254], [9.454, 4.711, 17.487], [2.516, 4.656, 19.006], [7.567, 6.255, 14.808], [0.598, 4.019, 17.451], [6.116, 3.217, 15.619], [2.403, 2.986, 15.758], [7.632, 9.304, 15.931], [5.995, 7.409, 19.225], [2.541, 4.26, 17.016], [4.545, 1.054, 17.336]]}, "run_times": ["melt and quench of 2 cells with the learned potential PET-MAD, 64 runs (172 atoms): 2,081 to 5,936 s each on 4 vCPUs (AMD EPYC, Intel Xeon).", "r²SCAN relaxation, 128 runs (172 atoms): 104 to 733 s each on 16 vCPUs (AMD EPYC, Intel Xeon).", "HSE06 single point, 4 runs (172 atoms): 557 to 805 s each on 16 vCPUs (AMD EPYC)."]}